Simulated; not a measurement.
{"formula": "C6H4ClIO", "space_group": "P2_1/c", "property": "Bader charges", "method": {"name": "r²SCAN+rVV10, with Bader's analysis of the density", "program": "our DFT code", "known_error": "In our tests on over 100 crystals, our DFT code's and VASP's mean charges of an element differed by 0.01 e in the median, and by about 0.3 e at most, in perchlorates, where our DFT code's match a calculation with all the electrons."}, "notes": ["Sites are numbered by element in the order of the structure's list, and are given only where an element's atoms differ by 0.05 e or more.", "A Bader charge is not an oxidation state: in a salt it's usually smaller, and in an alloy it also counts how the atoms share the space.", "Our own script averages the atoms' charges, and gives any maximum of the density on a bond between two like atoms of a non-metal or metalloid to those atoms.", "The values leave out spin–orbit coupling.", "The remaining notes are on the crystal's structure and ground state.", "In a crystal of molecules, the gap in r²SCAN+rVV10 was typically 35 to 45% narrower than by G₀W₀ in our tests."], "values": {"mean_charges_e": {"C": 0.06, "H": 0.23, "O": -1.23, "I": 0.18, "Cl": -0.23}, "charges_of_unlike_sites_e": {"C1": 0.02, "C2": 0.47, "C3": -0.22, "C4": 0.01, "C5": 0.08, "C6": 0.02, "H1": 0.64, "H2": 0.09, "H3": 0.09, "H4": 0.09}, "mean_basin_volumes_Å3": {"C": 10.6, "H": 5.3, "O": 15.3, "I": 43.8, "Cl": 31.0}}, "structure": {"cell": {"a": 11.104, "b": 4.177, "c": 15.794, "beta": 107.08}, "sites": [["C", "4e", 0.1416, 0.1134, 0.1397], ["C", "4e", 0.1628, 0.5096, 0.7246], ["C", "4e", 0.2298, 0.0605, 0.0942], ["C", "4e", 0.2704, 0.6862, 0.7648], ["C", "4e", 0.339, 0.6134, 0.6344], ["C", "4e", 0.3578, 0.737, 0.7191], ["H", "4e", 0.0207, 0.2183, 0.2469], ["H", "4e", 0.0566, 0.2482, 0.1089], ["H", "4e", 0.286, 0.7199, 0.3311], ["H", "4e", 0.4422, 0.6264, 0.2495], ["O", "4e", 0.0764, 0.0336, 0.2707], ["I", "4e", 0.1889, 0.2403, 0.9653], ["Cl", "4e", 0.454, 0.6785, 0.5825]], "relaxed_in": "r²SCAN+rVV10", "starting_structure": "a measured one from the Crystallography Open Database"}, "ground_state": {"method": "r²SCAN+rVV10", "program": "our DFT code", "energy_above_hull_meV_per_atom": 264, "magnetic_order": "none"}, "notes_on_the_results": {"notes": ["The remaining notes are on the crystal's structure and ground state.", "Its volume ends 5% smaller than in the measured structure from which it began. The calculation leaves out thermal and zero-point expansion."]}, "run_times": {"this_property": ["Our DFT code, r²SCAN+rVV10 single point with Bader charges (52 atoms, 60 k-points): 35 s on 16 vCPUs (Intel Xeon)."]}}